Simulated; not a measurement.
{"what": "Modifying a surface, as before an etch: added Cl, on bare diamond(100), with symmetric dimers (2×1)", "coverage": "20 Cl atoms in the cell, which is 19.8 per nm², or 5/4 for each (1×1) cell of the unreconstructed face", "series": "The coverage changes, through 2, 4, 8, 12, 16 and 20 in the cell.", "method": "Plane-wave PAW DFT in our DFT code, with a smooth cutoff centred on 570 eV, a Γ-centred 3×3 mesh, a dipole correction, and Gaussian smearing of 0.02 eV, extrapolated to zero. Slabs and gases were relaxed in r²SCAN+rVV10. RPBE, rev-vdW-DF2 and HSE06 are single points on the r²SCAN+rVV10 structures and lattice, and of those only rev-vdW-DF2 has dispersion. The cell keeps the untreated lattice, so a modified layer can be strained. Energies have no zero-point, thermal or spin–orbit terms, and none is a barrier. Each slab's energy had a search for lower electronic states, spin-polarised ones included (a lighter one in HSE06). Each gas is the lowest of a few shapes, in each functional's own lowest spin, which needn't be the measured ground state.", "starting_surface": "C₁₂₈H₁₆, over 101.2 Å². The slab was cut from the bulk crystal, with 8 atomic layers and a back of H-ended dimers. The lowest 3 layers and their H are held. In r²SCAN+rVV10 this slab is slightly lower with weak magnetic moments, which may be an artefact of the functional.", "search": "Basin hopping with short anneals, on the learned potentials PET-MAD-XS and PET-MAD-S (1.6), which have no spin, tried 20,632 structures, with the added atoms on the surface, in its bonds and beneath it. From the lowest, 200 more were tried on another learned potential. In at least one round the lowest there didn't count, as part of its layer had come off or stood too high. The lowest structures at a neighbouring coverage (after a further search) and with other added elements were also tried here, first on a learned potential. The surface's own atoms could move, but none was added or lost. A structure didn't count if a molecule had come off, if two like added atoms had bonded, if one lay among the held atoms, or if it stood over 6 Å above the starting top. DFT calculated 20 of them and relaxed 3, with PET-MAD-S choosing the optimiser's steps. The lowest in this cell needn't be the real surface's form, nor one that it can reach.", "known_errors": "This kind's check against measurements passed for structures, and missed for energies and levels. In r²SCAN+rVV10, 25 bond lengths of adatoms on metals, Si and Ge were off by a mean 1.3% (0.03 Å), and the commonest site was right in all 30 layers, though for I on Ni(100) the lowest structure was a rebuilt one, and not the measured overlayer. It overbound H, O, Cl and I on metals by a mean 12% of the bond to the free atom (0.41 eV in 14 cases, against a mark of 8%), and by 28% in the four with a halogen. On those 14, rev-vdW-DF2 erred by 12% and RPBE by 5%. They take the lowest calculated coverage, which can be below the measured one. In r²SCAN+rVV10, eight changes of a work function, ionisation energy or electron affinity were off by a mean 38% (0.51 eV, against a mark of 25%), and 11 of 12 measured signs were right. The largest error was 87% (2.6 eV), for O on diamond, where the search found a rebuilt layer that the real surface needn't have. No binding energy was checked on a semiconductor. Against nine measured enthalpies of reactions among main-group gases, the bare electronic energies were off by a mean 2% (0.16 eV) in r²SCAN+rVV10, 8% in RPBE, 5% in rev-vdW-DF2 and 2% in HSE06. Against four of tungsten's fluorides, which also lack spin–orbit coupling, r²SCAN+rVV10 overbound by a mean 7% (0.9 eV). Removal energies haven't been checked against measurements, and aren't etch rates. They can jump by several eV between coverages, with how well the hole heals. Of about 1,600 whose remaining atoms another calculation also reached, a fifth were over 10% lower with the rest in its lowest known form. RPBE's removal energies can be far below the others'. In one test each on Si, TiN and HfO₂, relaxing the slabs in RPBE at its own volume raised them by 1, 5 and 19% (up to 0.65 eV), which closed under a fifth of that difference. A second search, twice as hard and from another seed, ended over 0.05 eV a cell above or below the first in 3 of 78 plain overlayers, and in 33 of 76 rebuilt layers. Those 33 differed by a median 3% of the mean reaction energy (0.04 eV), and four by over 10%. On the same structures and one k-point, VASP differed from our DFT code by a mean 0.7% in both 173 reaction energies (0.01 eV) and 100 removal energies (0.03 eV). Lower structures can still have been missed. A rebuilt layer's shift of levels depends on the structure that its search ended in, which all the methods share. In 76 such layers a second search moved it by a mean 22% (0.24 eV) in r²SCAN+rVV10, and by up to 2 eV, with a change of sign. It moved 78 plain overlayers' shifts by a mean 4%, and seven of those by 0.05 to 0.5 eV.", "lowest_structure_in_r²SCAN+rVV10": "Back bonds broken in the cell: 32. Added atoms that lie beneath a neighbour: 2. Atoms other than H, N, O, S and halogens that lie over 1.2 Å from the starting places that they best match: 30 C (up to 3.7 Å; 16 lifted by over 1.5 Å, and at most 3.5). With so many moved, another matching of the atoms could give far fewer broken and new bonds. New bonds among the surface's own atoms: 16 C–C.", "reaction_energies_eV (negative is downhill)": [{"reaction": "1/2 Cl₂(g) → Cl(surface)", "mean_from_the_starting_surface": {"r²SCAN+rVV10": -0.79, "RPBE": -0.24, "rev-vdW-DF2": -0.67, "HSE06": -0.45}, "methods_on_its_sign": "they agree", "mean_from_16_to_20_in_the_cell": {"r²SCAN+rVV10": 0.31, "RPBE": 1.28, "rev-vdW-DF2": 0.29, "HSE06": 0.75}}, {"reaction": "Cl(g) → Cl(surface)", "mean_from_the_starting_surface": {"r²SCAN+rVV10": -2.1, "RPBE": -1.53, "rev-vdW-DF2": -2.08, "HSE06": -1.75}, "methods_on_its_sign": "they agree"}, {"reaction": "HCl(g) → Cl(surface) + 1/2 H₂(g)", "mean_from_the_starting_surface": {"r²SCAN+rVV10": 0.17, "RPBE": 0.67, "rev-vdW-DF2": 0.19, "HSE06": 0.53}, "methods_on_its_sign": "they agree"}], "taking_off_an_atom": {"about": "The energy to take one atom of the surface into the gas, alone or with ligands from within 5 Å. PET-MAD-S ranked up to 12 unlike atoms that have enough within that reach, mostly with only their own and the nearest others, and DFT relaxed what the easiest of those left behind. That had no further search, so each value is an upper bound on its reaction's energy in this cell. A lone atom was taken from a modified site. Bonds and moves are net changes, since a like atom can drop into the hole. Only these products were tried.", "from_this_surface": [{"leaves_as": "CCl₂(g)", "its_unpaired_electrons_in_r²SCAN+rVV10": 0, "energy_eV": {"r²SCAN+rVV10": 4.58, "RPBE": 2.4, "rev-vdW-DF2": 4.66, "HSE06": 3.95}, "methods_on_the_sign": "they agree", "bonds_cut": {"C–C": 2}, "its_ligands": "It had 2 of its 2 ligands already.", "atoms_tried": 10, "largest_move_of_the_rest_Å": 1.07}, {"leaves_as": "CCl₄(g)", "its_unpaired_electrons_in_r²SCAN+rVV10": 0, "energy_eV": {"r²SCAN+rVV10": 1.72, "RPBE": -1.76, "rev-vdW-DF2": 1.83, "HSE06": 0.41}, "methods_on_the_sign": "they disagree, though the two with dispersion agree", "bonds_cut": {"C–C": 2, "C–Cl": 4}, "net_bonds_gained_by_the_rest": {"C–Cl": 1}, "its_ligands": "It had 2 of its 4 ligands, but by the net change it left 1 of those behind, and took 3 from other atoms.", "atoms_tried": 8, "largest_move_of_the_rest_Å": 4.64}], "from_the_starting_surface": [{"leaves_as": "C(g)", "its_unpaired_electrons_in_r²SCAN+rVV10": 2, "energy_eV": {"r²SCAN+rVV10": 9.87, "RPBE": 9.75, "rev-vdW-DF2": 10.45, "HSE06": 10.34}, "methods_on_the_sign": "they agree", "bonds_cut": {"C–C": 3}, "atoms_tried": 3, "largest_move_of_the_rest_Å": 0.55, "doubts": ["Some of these results are doubtful; see the notes after them."], "notes_on_the_results": {"doubts": ["In r²SCAN+rVV10 the program warned of: unconfirmed state.", "In RPBE the program warned of: unconfirmed state.", "In rev-vdW-DF2 the program warned of: unconfirmed state."]}}]}, "the_modified_layer": {"about": "All in r²SCAN+rVV10, as means over each group. For the surface's own atoms, two numbers are the values before and after the modification. Bonds are judged by distance. A back bond joins two of the starting surface's atoms, other than H and terminal groups, and counts as broken once it's 25% longer or another atom has gone into it. ICOHP (more negative for a stronger covalent bond, and not a bond energy) and the bond order ICOBI come from our DFT code's own, still provisional projection, and compare only between bonds of the same elements. Bader's charges are left out where their basins are in doubt. Löwdin's depend on the projection, and show only trends.", "added_atoms": [{"atoms": "18 Cl, bonded to 1 C", "height_over_those_Å": 1.33, "Bader_charge_e": -0.18, "Löwdin_charge_e": 0.06, "Cl–C": {"length_Å": 1.761, "range_Å": [1.72, 1.82], "ICOHP_eV": -8.6, "ICOBI": 0.98}}, {"atoms": "2 Cl, bonded to 1 C, with at least one of those over 0.6 Å above it", "height_over_those_Å": -0.68, "Bader_charge_e": -0.2, "Löwdin_charge_e": 0.01, "Cl–C": {"length_Å": 1.798, "ICOHP_eV": -7.52, "ICOBI": 0.9}}], "lowest_and_highest_added_atom_over_the_starting_top_Å": [-0.23, 4.33], "mean_distance_to_the_nearest_like_added_atom_Å": {"Cl": 2.87}, "the_surface's_atoms": [{"atoms": "6 C, bonded to 1 Cl of the added atoms", "rise_Å": 0.0, "Bader_charge_e": [0.01, 0.12], "change_of_Löwdin_charge_e": -0.03, "back_bonds_an_atom": {"before": 4.0, "kept": 2.0, "broken": 2.0, "new": {"C": 1.0}}, "kept_back_bonds": {"to": "C", "length_Å": [1.511, 1.528], "ICOHP_eV": [-11.3, -10.86], "ICOBI": [0.955, 0.954]}}, {"atoms": "6 lifted C, bonded to 1 Cl of the added atoms", "rise_Å": 2.89, "Bader_charge_e": [0.01, 0.14], "change_of_Löwdin_charge_e": 0.02, "size_of_the_Hirshfeld_moment_μB": [0.09, 0.04], "back_bonds_an_atom": {"before": 3.7, "kept": 2.0, "broken": 1.7, "new": {"C": 0.3}}, "kept_back_bonds": {"to": "C", "length_Å": [1.507, 1.461], "ICOHP_eV": [-11.5, -13.7], "ICOBI": [0.983, 1.197]}}, {"atoms": "4 lifted C, bonded to 2 Cl of the added atoms", "rise_Å": 3.36, "Bader_charge_e": [0.03, 0.28], "change_of_Löwdin_charge_e": 0.06, "back_bonds_an_atom": {"before": 4.0, "kept": 2.0, "broken": 2.0}, "kept_back_bonds": {"to": "C", "length_Å": [1.507, 1.543], "ICOHP_eV": [-11.5, -10.95], "ICOBI": [0.983, 0.97]}}], "broken_back_bonds_in_the_cell": 32, "the_cell's_net_and_summed_absolute_moments_μB": {"before": [0.0, 4.2], "after": [-0.0, 4.2]}}, "levels_eV": {"about": "The edges are the highest filled and lowest empty levels on the mesh, from the vacuum over the top face. The whole slab's are often states of its untreated back, so the upper half's take only levels with a third or more of their weight above about the starting slab's middle, and can jump by 1 eV or more as a level crosses that share. They are a thin slab's, which may be surface states, and aren't the bulk's ionisation energy or electron affinity.", "edges": {"r²SCAN+rVV10": {"before": {"whole_slab": [-5.97, -4.09], "upper_half": [-5.97, -4.09]}, "after": {"whole_slab": [-5.27, -4.47], "upper_half": [-5.27, -4.47]}}, "HSE06": {"before": {"whole_slab": [-6.35, -3.8], "upper_half": [-6.35, -3.8]}, "after": {"whole_slab": [-5.48, -4.29], "upper_half": [-5.48, -4.29]}}}, "rise_of_the_vacuum_level_over_the_held_atoms'_potential": {"r²SCAN+rVV10": 0.25, "RPBE": 0.13, "rev-vdW-DF2": -0.01, "HSE06": 0.27}}, "other_structures": {"others_that_r²SCAN+rVV10_relaxed_to_within_0.01_to_0.2_eV_a_cell": 0}, "structure": {"about": "Relaxed in r²SCAN+rVV10, in Cartesian Å, and without its 64 deepest atoms.", "cell": [[10.062, 0.0, 0.0], [0.0, 10.062, 0.0], [0.0, 0.0, 27.0]], "added": ["Cl 3.94 4.38 13.36", "Cl 6.12 9.41 13.36", "Cl 1.20 5.74 13.34", "Cl 8.86 0.71 13.34", "Cl 8.80 4.21 13.26", "Cl 1.26 9.24 13.26", "Cl 6.44 5.88 13.19", "Cl 3.63 0.85 13.19", "Cl 3.84 7.03 12.08", "Cl 6.22 2.00 12.08", "Cl 2.14 3.08 11.52", "Cl 7.92 8.11 11.52", "Cl 1.12 7.19 10.91", "Cl 8.94 2.16 10.91", "Cl 3.75 2.30 8.91", "Cl 6.31 7.33 8.90", "Cl 6.60 2.27 8.83", "Cl 3.46 7.30 8.83", "Cl 0.91 2.25 8.80", "Cl 9.16 7.28 8.80"], "others": ["C 3.83 5.24 11.78", "C 6.24 0.21 11.78", "C 8.80 4.83 11.65", "C 1.26 9.86 11.65", "C 6.33 5.17 11.62", "C 3.74 0.14 11.62", "C 1.20 5.53 11.59", "C 8.86 0.50 11.59", "C 2.47 4.81 11.07", "C 7.59 9.84 11.07", "C 5.10 5.01 10.99", "C 4.97 10.04 10.99", "C 10.00 4.96 10.97", "C 0.06 9.99 10.97", "C 7.56 4.92 10.96", "C 2.50 9.95 10.96", "C 5.04 4.83 9.57", "C 5.02 9.86 9.57", "C 10.04 4.83 9.55", "C 0.02 9.86 9.55", "C 2.50 4.86 9.55", "C 7.57 9.89 9.55", "C 7.55 4.80 9.54", "C 2.51 9.83 9.54", "C 3.77 4.83 8.89", "C 6.30 9.86 8.89", "C 1.26 4.90 8.87", "C 8.80 9.93 8.87", "C 6.28 4.83 8.87", "C 3.78 9.86 8.87", "C 8.80 4.71 8.86", "C 1.26 9.74 8.86", "C 3.77 4.58 7.40", "C 6.29 9.61 7.40", "C 1.25 4.60 7.39", "C 8.81 9.63 7.39", "C 6.29 4.57 7.38", "C 3.77 9.60 7.38", "C 8.81 4.52 7.37", "C 1.26 9.56 7.37", "C 3.77 2.96 7.29", "C 6.29 7.99 7.29", "C 6.32 2.96 7.27", "C 3.74 7.99 7.26", "C 1.22 2.97 7.26", "C 8.84 8.00 7.26", "C 8.81 2.98 7.18", "C 1.26 8.01 7.18", "C 5.03 4.95 6.57", "C 5.03 9.98 6.57", "C 2.51 4.96 6.57", "C 7.55 9.99 6.57", "C 7.55 4.95 6.56", "C 2.52 9.98 6.56", "C 0.00 4.96 6.56", "C 0.00 9.99 6.56", "C 5.03 2.61 6.50", "C 5.03 7.64 6.50", "C 2.51 2.61 6.50", "C 7.55 7.65 6.50", "C 7.55 2.62 6.45", "C 2.51 7.65 6.45", "C 10.06 2.63 6.44", "C 0.01 7.66 6.44", "C 7.55 6.29 5.75", "C 2.51 1.26 5.75", "C 5.03 6.29 5.75", "C 5.03 1.26 5.75", "C 2.52 6.29 5.73", "C 7.54 1.26 5.73", "C 10.06 6.30 5.73", "C 0.00 1.26 5.73", "C 2.51 3.81 5.51", "C 5.03 3.81 5.51", "C 7.55 8.84 5.51", "C 5.03 8.84 5.51", "C 7.54 3.82 5.49", "C 2.52 8.85 5.49", "C 0.00 3.82 5.49", "C 10.06 8.85 5.49"]}, "run_times": ["r²SCAN+rVV10 relaxation of the starting surface in our DFT code, with other functionals' single points (144 atoms): 2,129 s on 16 vCPUs (AMD EPYC).", "r²SCAN+rVV10 relaxations of a gas in our DFT code, with other functionals' single points, 7 runs (1 to 5 atoms): 29 to 368 s each on 8 vCPUs (AMD EPYC).", "relaxations with the treatment undone, on the learned potential PET-MAD-S (1.6): 49 s on 16 vCPUs (AMD EPYC).", "r²SCAN+rVV10 relaxations of the surfaces that products leave behind, in our DFT code, with other functionals' single points, 2 runs (143 to 161 atoms): 2,890 to 5,871 s each on 16 vCPUs (AMD EPYC).", "HSE06 single points in our DFT code, from r²SCAN+rVV10's states (143 atoms): 88 s on one H200.", "basin hopping on the learned potentials PET-MAD-XS and PET-MAD-S (1.6), 3 runs (164 atoms): 7,465 to 13,739 s each on 16 vCPUs (AMD EPYC, Intel Xeon).", "random changes to structures, with no calculation: 14 s on 4 vCPUs (Intel Xeon).", "relaxations with a learned potential, and not DFT, 2 runs (164 atoms): 3 to 16 s each on one shared H100.", "r²SCAN+rVV10 relaxations of a coverage's candidates in our DFT code, with other functionals' single points (164 atoms): 5,068 s on 16 vCPUs (Intel Xeon).", "HSE06 single points in our DFT code, from r²SCAN+rVV10's states (159 atoms): 139 s on one H100."]}